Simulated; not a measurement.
{"formula": "KEr(SO4)2", "space_group": "P2_1/c", "property": "effective masses", "method": {"name": "r²SCAN without spin–orbit coupling or phonons, as the bare bands' conductivity masses, averaged over each edge's carriers at 300 K", "program": "Our DFT code and BoltzTraP2 26.3.1"}, "notes": ["A carrier's mass is the harmonic mean over directions.", "The distance to the next band is the least at one k-point, among the states within 0.1 eV of the edge.", "A density-of-states mass gives the effective density of states at 300 K, and can lie under the conductivity mass where a band isn't parabolic.", "Real 4f levels, which are left out, can lie within the gap, and then take the place of a band edge.", "Coordinates of k are in the reciprocal axes of the conventional cell.", "The remaining notes are on the crystal's structure and ground state.", "Er is calculated as trivalent, with its 4f electrons held in the core, so their moment and levels are left out. Its PAW file is pslibrary's, regenerated with an added f projector that was set by agreement with VASP.", "The gap in r²SCAN is usually too narrow, but the 4f levels that are left out, above all Pr's and Tb's, can really lie inside a wide gap, and make the real one narrower still."], "caution": "Some of these results are doubtful; see the notes after them.", "values": {"electron_mass_mₑ": 3.4, "electron_masses_by_direction_mₑ": {"at 8° from the normal to the ab plane": 2.0, "at 8° from a": 4.4, "along b": 6.9}, "electron_density_of_states_mass_mₑ": 4.3, "effective_density_of_conduction_states_at_300_K_per_cm3": 2.2e+20, "conduction_bottom_at": "Γ", "distance_to_the_next_conduction_band_eV": 0.0, "hole_mass_mₑ": 21, "hole_masses_by_direction_mₑ": {"at 7° from a": 17, "at 7° from the normal to the ab plane": 25, "along b": 25}, "hole_density_of_states_mass_mₑ": 17, "effective_density_of_valence_states_at_300_K_per_cm3": 1.8e+21, "valence_top_at": "near k = (0, 0, 0.33)", "distance_to_the_next_valence_band_eV": 0.0}, "structure": {"cell": {"a": 5.424, "b": 13.317, "c": 10.005, "beta": 119.7}, "sites": [["K", "4e", 0.08, 0.087, 0.3345], ["Er", "4e", 0.4115, 0.65, 0.6941], ["S", "4e", 0.1418, 0.6619, 0.8942], ["S", "4e", 0.3279, 0.1158, 0.0765], ["O", "4e", 0.0255, 0.0973, 0.9669], ["O", "4e", 0.0835, 0.7326, 0.7691], ["O", "4e", 0.1147, 0.1014, 0.6426], ["O", "4e", 0.2425, 0.7099, 0.0442], ["O", "4e", 0.3664, 0.5931, 0.9018], ["O", "4e", 0.3556, 0.2137, 0.1517], ["O", "4e", 0.4381, 0.0353, 0.1933], ["O", "4e", 0.4894, 0.1175, 0.9934]], "relaxed_in": "r²SCAN", "starting_structure": "a calculated one from the Materials Project"}, "ground_state": {"method": "r²SCAN", "program": "our DFT code", "energy_above_hull_meV_per_atom": 0, "magnetic_order_without_4f_moments": "none"}, "notes_on_the_results": {"notes": ["A check of the slopes at some points suggests that the interpolation makes the holes about 8% too heavy.", "The remaining notes are on the crystal's structure and ground state.", "Learned potentials relaxed some other structures of this formula and put them higher, and DFT didn't calculate them, so one may still be lower."], "on_the_method": {"known_error": "We have no test on bands as narrow as its electrons' and holes', whose masses depend strongly on the functional, and whose real carriers often hop as small polarons."}}, "run_times": {"this_property": ["Our DFT code, r²SCAN single point with band energies, 6 runs (48 atoms, 24 k-points): from 12 s (bands at 1 k-point) to 96 s (bands at 320 k-points) on 16 vCPUs (AMD EPYC), summing to 5.7 min.", "BoltzTraP2, band interpolation and Boltzmann transport (48 atoms, 19 bands, 336 irreducible k-points): 6 s on 4 vCPUs (Intel Xeon).", "Together these used 91 vCPU-minutes."]}}